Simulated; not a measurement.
{"formula": "LaMgFe2O6", "space_group": "P1", "property": "Bader charges", "method": {"name": "r²SCAN+U (U = 2.5 eV on Fe), with Bader's analysis of the density", "program": "our DFT code", "known_error": "In our tests on over 100 crystals, our DFT code's and VASP's mean charges of an element differed by 0.01 e in the median, and by about 0.3 e at most, in perchlorates, where our DFT code's match a calculation with all the electrons."}, "notes": ["Sites are numbered by element in the order of the structure's list, and are given only where an element's atoms differ by 0.05 e or more.", "A Bader charge is not an oxidation state: in a salt it's usually smaller, and in an alloy it also counts how the atoms share the space.", "Our own script averages the atoms' charges, and gives any maximum of the density on a bond between two like atoms of a non-metal or metalloid to those atoms.", "The remaining notes are on the crystal's structure and ground state.", "In our tests on oxides, the gap in r²SCAN with a U missed measured ones by 0.5 eV on average, and was about as often too wide as too narrow.", "r²SCAN+U can choose the wrong magnetic order, or give one to a crystal that really has none."], "caution": "The crystal's structure or ground state is in some doubt; see the notes after the results.", "structure": {"cell": {"a": 5.345, "b": 5.483, "c": 7.569, "alpha": 91.82, "beta": 90.18, "gamma": 90.01}, "sites": [["La", "1a", 0, 0, 0], ["La", "1a", 0.4946, 0.4888, 0.4847], ["Mg", "1a", 0.4995, 0.5832, 0.9498], ["Mg", "1a", 0.9931, 0.9052, 0.5359], ["Fe", "1a", 0.4957, 0.9939, 0.2465], ["Fe", "1a", 0.4985, 0.0125, 0.7381], ["Fe", "1a", 0.9943, 0.4931, 0.2384], ["Fe", "1a", 0.9977, 0.4759, 0.7475], ["O", "1a", 0.0568, 0.5314, 0.4872], ["O", "1a", 0.2084, 0.7891, 0.7717], ["O", "1a", 0.2416, 0.226, 0.2097], ["O", "1a", 0.2872, 0.7064, 0.1827], ["O", "1a", 0.3199, 0.3143, 0.7997], ["O", "1a", 0.379, 0.9976, 0.4859], ["O", "1a", 0.561, 0.9633, 0.0005], ["O", "1a", 0.7048, 0.7047, 0.7145], ["O", "1a", 0.731, 0.2493, 0.2775], ["O", "1a", 0.7722, 0.7891, 0.3058], ["O", "1a", 0.8178, 0.1737, 0.6863], ["O", "1a", 0.878, 0.4936, 0.9987]], "relaxed_in": "r²SCAN+U (U = 2.5 eV on Fe)", "starting_structure": "a calculated one from the Alexandria database"}, "values": {"mean_charges_e": {"La": 2.15, "Mg": 1.77, "Fe": 1.92, "O": -1.29}, "charges_of_unlike_sites_e": {"Fe1": 1.97, "Fe2": 1.9, "Fe3": 1.93, "Fe4": 1.88, "O1": -1.31, "O2": -1.39, "O3": -1.17, "O4": -1.27, "O5": -1.37, "O6": -1.26, "O7": -1.24, "O8": -1.39, "O9": -1.15, "O10": -1.25, "O11": -1.37, "O12": -1.33}, "mean_basin_volumes_Å3": {"La": 16.9, "Mg": 5.2, "Fe": 7.1, "O": 12.4}}, "ground_state": {"method": "r²SCAN+U", "program": "our DFT code", "energy_above_hull_meV_per_atom": 110, "magnetic_order": "ferrimagnetic"}, "notes_on_the_results": {"notes": ["The remaining notes are on the crystal's structure and ground state.", "The crystal's relaxation moved far from the starting structure.", "The crystal's relaxation began in space group Pmn2_1 with 20 atoms in the primitive cell, and didn't keep that symmetry.", "Against the structure on which the magnetic orders were first compared, the lowest one's relaxation strains the crystal by up to 1.6% and shifts atoms by up to 0.34 Å."]}, "run_times": {"this_property": ["Our DFT code, r²SCAN+U single point with Bader charges (20 atoms, 192 k-points, spin-polarised): 2.5 min on 16 vCPUs (Intel Xeon)."]}}